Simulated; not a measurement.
{"formula": "Ta4VRu5", "space_group": "P4/mmm", "property": "orbital make-up of the electronic states", "method": {"name": "r²SCAN, with Löwdin's projections of the states", "program": "our DFT code", "known_error": "In our tests on 61 crystals, our DFT code and VASP agreed within 0.05 eV on a centre and 1 point on a share nine times in ten, but another choice of orbitals often changes a share by 10 to 60% of itself, and typically moves a centre by 0.1 eV, or by 0.3 for an early metal's d and 0.7 for a metal's p."}, "notes": ["Our DFT code projects the states on free atoms' orbitals, made orthogonal by Löwdin's method, and our own script averages over energy, so counts and shares are approximate.", "A shell's centre is the mean energy of the middle 80% of its filled states, over all its element's atoms, and its marks are the means around their 10% and 90% points. Its count includes its share of the bonds, so a formally empty shell has one too.", "Energies are from the Fermi level, and states are counted down to −12 eV, or −17 for Ta 5d and V 3d. A shell may have gaps between its marks, so its centre is a mean and needn't be a level. Weight in a distant band can pull a mark far out, and the centre too.", "Densities of states are of both spins, and are converged to about 5%, except beside narrow peaks and in dips. Those at the Fermi level are averaged over about 0.1 eV, so beside a steep edge they take in its tail.", "The rest of the states lies in shells that aren't named, such as most elements' outer s, or in no orbital, as between the atoms. Most metals' empty p shells aren't projected on, so their neighbours' counts and shares take in part of that weight.", "These states are calculated without spin–orbit coupling, which would split Ta 5d."], "values": {"filled_shells": {"Ta 5d": {"electrons_per_atom": 3.8, "centre_eV": -3.26, "lower_mark_eV": -5.4, "upper_mark_eV": -0.6}, "V 3d": {"electrons_per_atom": 3.7, "centre_eV": -2.93, "lower_mark_eV": -5.0, "upper_mark_eV": -0.5}, "Ru 4d": {"electrons_per_atom": 7.3, "centre_eV": -3.32, "lower_mark_eV": -5.2, "upper_mark_eV": -1.3}}, "states_at_the_fermi_level_per_eV_per_atom": 0.89, "mean_states_per_eV_per_atom_in_ranges_from_the_fermi_level": {"−1.5 to 0 eV": 0.56, "−0.3 to 0 eV": 0.87, "0 to 0.3 eV": 0.94, "0 to 1.5 eV": 1.22}, "shares_at_the_fermi_level_percent": {"Ta 5d": 41, "Ru 4d": 37, "V 3d": 12, "the rest": 11}, "states_at_the_fermi_level_per_eV_per_atom_of_its_element": {"Ta 5d": 0.91, "V 3d": 1.04, "Ru 4d": 0.66}}, "structure": {"cell": {"a": 3.011, "c": 16.839}, "sites": [["Ta", "2g", 0, 0, 0.1934], ["Ta", "2g", 0, 0, 0.3981], ["V", "1a", 0, 0, 0], ["Ru", "1d", 0.5, 0.5, 0.5], ["Ru", "2h", 0.5, 0.5, 0.0855], ["Ru", "2h", 0.5, 0.5, 0.3007]], "relaxed_in": "r²SCAN", "starting_structure": "a calculated one from the Alexandria database"}, "ground_state": {"method": "r²SCAN", "program": "our DFT code", "energy_above_hull_meV_per_atom": 79, "magnetic_order": "none"}, "notes_on_the_results": {"notes": ["Within 1.5 eV of the Fermi level the density of states, per eV and atom and averaged over about 0.1 eV, is highest (1.42) at +1.30 eV. Within 1.5 eV of the Fermi level it is lowest (0.30) at −0.85 eV."]}, "run_times": {"this_property": ["Our DFT code, r²SCAN single point with density of states (10 atoms, 432 k-points, 1,936-point k-mesh for the density of states): 23 s on 16 vCPUs (AMD EPYC)."]}}